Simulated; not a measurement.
{"title": "A matched pair for the selective deposition of Co: CoCp₂, with no inhibitor, on Cu(111) and on HfO₂", "precursor": "CoCp₂ [bis(cyclopentadienyl)cobalt]", "co-reactant": "H₂ [hydrogen]", "series": ["Selective deposition: each precursor, with no inhibitor, on two surfaces. The first is bare Cu(111), and the second is amorphous HfO₂ with 6.7 OH per nm²", "Selective deposition: CoCp₂ [bis(cyclopentadienyl)cobalt], with no inhibitor, on two surfaces. The first is bare Cu(111), and the second is each member in turn"], "method": "Plane-wave PAW DFT, on periodic slabs. Learned potentials quenched any glass and proposed the poses and paths, and r²SCAN+rVV10 refined the lowest, so it gives the structures, bond lengths and charges. The other functionals' energies are single points on those structures, with hybrids only where the slab has a gap. A lower pose or path may exist, and only a few sorts of first reaction were searched.", "known_errors": "Such calculations failed our test of whether they predict a measured selectivity. A kinetic rule, which we fixed beforehand, turned their energies into a call of growth on one surface, on the other, or with no selectivity. It was right for 22 of 50 published cases (44%), where always saying “no selectivity” is right for 25. Of the 25 selective cases it got 6 and had 3 backwards, and it called 9 of the other 25 selective. Where all the functionals agreed it was right for 19 of 38. On 24 further cases it got 11, as does that same guess. This tests the slabs, the energies and that rule together, and says nothing of any one energy's accuracy. The simpler comparisons of rates that are given here weren't tested themselves, and neither they nor the methods' agreement should be read as a forecast of whether or where a film grows. Each surface is one small, ideal patch, which is taken to stay as it is. A rate is that of the most reactive site that was found, however scarce, so a face with few such sites can seem as reactive as one with many. Steps, grain boundaries, dirt, later reactions, the precursor's decomposition in the gas and the growth of nuclei are left out, so a ratio of first steps' rates isn't a film's selectivity. This method's transition states missed our check against measurements: r²SCAN+rVV10 put 18 of 19, mostly of small molecules on silicon and metals, lower against the gas than experiments do, and was off by 0.38 eV on average (76% of their mean size, or 3.7 decades in a rate at 250 °C), and rev-vdW-DF2 by 0.30 eV (59%). A second check judged r²SCAN+rVV10's mean errors by pass marks that we fixed beforehand. Its measurements are mostly of small molecules, and its desorptions mostly of weakly bound ones, near 200 K. The 55 free-energy barriers to desorption from metals were 22% off, mostly too high, which passes, but is no better than guessing one value for all (rev-vdW-DF2 was 30% off, mostly too low, and misses). Without Au and Ag r²SCAN+rVV10's error is 32%, which would miss. The 31 on bare oxides and graphite were 18% off, which passes (rev-vdW-DF2 was 29% off, and misses). The 20 prefactors of desorption were 1.5 decades off, mostly too high, which only just passes, but is no better than guessing one value for all. The 16 free-energy barriers to a first reaction on metals were 26% off, mostly too low, which misses (rev-vdW-DF2 was 26% off, mostly too low, and misses). The 14 free-energy barriers to a layer's decomposition on metals were 51% off, mostly too high, which misses, and is no better than guessing one value for all (rev-vdW-DF2 was 50% off, and misses). The worst was four times too high, in a perfect layer that left its fragments no free site, and 3 more layers gave no value. The 10 chances that a precursor reacts at a collision were 4.2 decades off, too high in 8, which misses, and is no better than guessing one value for all (rev-vdW-DF2 was 4.0 decades off, too high in 8, and misses). About half of those references are our estimates from the dose that saturates a face, whereas the calculation is for its best site. The 12 chances that H₂ or CH₄ reacts at a collision with a metal were 1.6 decades off, too high in 12, which passes (rev-vdW-DF2 was 1.0 decades off, too high in 10, and passes). The 43 full layers' densities were 27% off, which misses. On metals the outcome was right for 42 of 43 molecules that react on heating, and 18 of 27 that leave whole, which misses. Another 5 of its slowest cases hadn't ended. No rate was checked for a precursor of Mo, Ru or Hf, on a native oxide, or for any precursor on a layer.", "definitions": "Energies are electronic ones, in eV, with no zero-point term. A binding energy, a top and a reaction energy count from the surface and the molecule apart, and are negative where they lie lower. A reaction's top is its highest saddle, or what stands in for one, and its products may lie higher still. Its barrier is that top above the whole molecule's bound state, as it's given. No barrier was searched between that state and the gas or a path's start, so the desorption barrier is taken as the binding's size. A reaction's values are those of the site where its path was followed, and its product may lie lower at another. A table of the fastest reaction's rates takes each method's own fastest at each temperature. A star marks what is bound to the surface, and ·H a molecule or ligand that has taken up a hydrogen.", "rates": {"about": "Rates are by transition-state theory, from each named method's energies on r²SCAN+rVV10's structures, with a value for each temperature. The spread is the range of the methods' logarithms. rev-vdW-DF2 and optB88-vdW are close kin, so their agreement shows little. Gases are ideal, with their translation, rigid rotation, symmetry number and spin. Calculated vibrations are r²SCAN+rVV10's harmonic ones, of the whole molecule and of the surface's light atoms that it engages. A small imaginary one counts as real, and any under 50 cm⁻¹ is raised to that. Estimated vibrations come from a rule of ours, which turns a gas's rigid motions into soft vibrations and is fitted to calculated ones, so their prefactors are only typical ones. On 919 calculated states, most of them outside that fit, it misses the free energy's thermal part by 12% on average (about 13-fold in a rate at 280 °C), and by far more with bulky ligands, so it's shifted to match a like calculated state where there is one. Every site is taken to cover 0.2 nm², to match the calculated one, to ignore its neighbours and to trap each molecule that strikes it while it's empty. Desorption follows from that by detailed balance. “At once” marks a constant over kT/h, about 10¹³ s⁻¹, where this theory fails and no spread is given. A reaction's rate is how fast an unreacted site is converted for good, if that were its only reaction. A product can fall back until its by-product leaves, or until a further step uses it up, which is assumed to take a second. Only the time that a site spends unreacted is counted, so a rate can exceed that step's. An H atom that splits off an arriving molecule on a metal is assumed not to return. The rate includes the wait for a molecule, so it can't exceed the collisions, and methods that all reach that limit may still differ on the barrier. Tunnelling, other conformers and a weakly bound molecule's free gliding are left out, so the spread isn't the whole error. These are single steps on an ideal face, and not rates of growth.", "celsius": [150, 250, 350], "pressures_Pa": {"precursor": 10, "co-reactant": 100}}, "surfaces": {"Cu(111)": {"is": "bare Cu(111)", "work_function_eV": {"r²SCAN+rVV10": 4.93}}, "HfO₂": {"is": "amorphous HfO₂ with 6.7 OH per nm²", "note": "This is one patch of 1.2 nm² of one glass, whose sites differ from each other and from other patches'.", "slab's_band_edges_from_the_vacuum_eV": {"r²SCAN+rVV10": {"highest_filled": -5.69, "lowest_empty": -1.4}, "HSE06-D3(BJ)": {"highest_filled": -6.39, "lowest_empty": -1.07}}}}, "precursor_on_the_clean_surfaces": {"Cu(111)": {"cell": "0.88 nm², 64 atoms before the gas, 4×4 k-points and 510 eV", "whole_molecule": {"held_by": "no bond or hydrogen bond, going by distances", "shortest_distances_Å": {"its C to the face's Cu": 2.84}, "bader_charge_of_the_bound_molecule_e": 0.29, "binding_energy_eV": {"r²SCAN+rVV10": -1.14, "rev-vdW-DF2": -1.07, "optB88-vdW": -1.14, "spread": "0.07 eV (6%)"}, "vibrations": "calculated", "desorption": {"log10_prefactor_per_second_at_250_C": 17.0, "log10_rate_constant_per_second": {"r²SCAN+rVV10": [4.9, 7.2, 8.8], "rev-vdW-DF2": [5.7, 7.9, 9.3], "optB88-vdW": [4.9, 7.2, 8.8], "spread": [0.8, 0.7, 0.5]}}}, "fastest_reaction_by_r²SCAN+rVV10_at_250_C": {"equation": "CoCp₂ → C₁₀H₉Co* + H*, by C–H scission", "doubts": ["Some of these results are doubtful; see the notes after them."], "sort": "scission of one of its C–H bonds", "lengths_at_its_top_Å": {"C–H, parting": 1.6}, "bader_charge_of_the_gas's_atoms_at_its_end_e": -0.29, "barrier_eV": {"r²SCAN+rVV10": 1.01, "rev-vdW-DF2": 1.07, "optB88-vdW": 1.15, "spread": "0.14 eV (14%)"}, "top_eV": {"r²SCAN+rVV10": -0.13, "rev-vdW-DF2": 0.0, "optB88-vdW": 0.01, "spread": "0.14 eV (108%)"}, "reaction_energy_eV": {"r²SCAN+rVV10": -1.13, "rev-vdW-DF2": -0.85, "optB88-vdW": -0.84, "spread": "0.29 eV (26%)"}, "vibrations": "calculated", "log10_prefactor_per_second_at_250_C": 11.8, "notes_on_the_results": {"doubts": ["By r²SCAN+rVV10 at 250 °C its H could return within a second, so its rate holds only if that H is carried off.", "Its reaction energy is that of a lower form of the product, to which no way was calculated."]}}, "log10_rate_of_the_fastest_reaction_per_site_per_second": {"r²SCAN+rVV10": [0.8, 0.5, 0.2], "rev-vdW-DF2": [-0.6, -0.7, -0.8], "optB88-vdW": [-0.8, -0.8, -0.9], "spread": [1.6, 1.3, 1.1]}, "other_reactions": [{"equation": "CoCp₂ → Co(C₅H₅)* + C₅H₅*", "doubts": ["Some of these results are doubtful; see the notes after them."], "r²SCAN+rVV10": {"top_eV": 0.15, "reaction_energy_eV": -1.71}, "notes_on_the_results": {"doubts": ["Its saddle is DFT's version of a proposed path's top, and wasn't joined to the reactants and the product, so a higher one may lie on the way.", "On its path the molecule comes near its periodic image, so the values include that contact."]}}, {"equation": "CoCp₂ → CoC₅H₅* + C₅H₅*", "no_result": "DFT followed it, but its top, its product or its rate was unsound, so its values are left out. As calculated it wasn't clearly faster than those that are given, though it might be."}]}, "HfO₂": {"cell": "1.19 nm², 105 atoms before the gas, 1×1 k-points and 540 eV", "whole_molecule": {"held_by": "no bond or hydrogen bond, going by distances", "shortest_distances_Å": {"its C to the face's H": 2.3}, "bader_charge_of_the_bound_molecule_e": 0.0, "binding_energy_eV": {"r²SCAN+rVV10": -1.05, "rev-vdW-DF2": -0.9, "optB88-vdW": -1.16, "HSE06-D3(BJ)": -1.27, "spread": "0.37 eV (35%)"}, "vibrations": "calculated", "desorption": {"log10_prefactor_per_second_at_250_C": 16.9, "log10_rate_constant_per_second": {"r²SCAN+rVV10": [5.9, 8.0, 9.4], "rev-vdW-DF2": [7.7, 9.5, 10.6], "optB88-vdW": [4.5, 6.9, 8.5], "HSE06-D3(BJ)": [3.2, 5.8, 7.6], "spread": [4.5, 3.7, 3.0]}}}, "fastest_reaction_by_r²SCAN+rVV10_at_250_C": {"equation": "O–H* + CoCp₂ → O–Co(C₅H₅)* + CpH", "doubts": ["Some of these results are doubtful; see the notes after them."], "sort": "exchange of its C₅H₅ with the face's O–H", "lengths_at_its_top_Å": {"O–H, parting": 0.98, "H–C, forming": 2.06, "Co–O, forming": 2.39}, "barrier_eV": {"r²SCAN+rVV10": 1.38, "rev-vdW-DF2": 1.47, "optB88-vdW": 1.44, "HSE06-D3(BJ)": 1.55, "spread": "0.17 eV (12%)"}, "top_eV": {"r²SCAN+rVV10": 0.33, "rev-vdW-DF2": 0.58, "optB88-vdW": 0.28, "HSE06-D3(BJ)": 0.28, "spread": "0.30 eV (91%)"}, "reaction_energy_with_the_by_product_in_the_gas_eV": {"r²SCAN+rVV10": 0.14, "rev-vdW-DF2": 0.7, "optB88-vdW": 0.38, "HSE06-D3(BJ)": -0.48, "spread": "1.18 eV (843%)"}, "the_same_with_the_product_settled_to_a_lower_form_which_the_rates_do_not_use_eV": {"r²SCAN+rVV10": -0.04, "rev-vdW-DF2": 0.14, "optB88-vdW": -0.1, "HSE06-D3(BJ)": -0.3, "spread": "0.44 eV"}, "desorption_barrier_of_the_by_product_eV": {"r²SCAN+rVV10": 0.63, "rev-vdW-DF2": 0.94, "optB88-vdW": 0.97, "HSE06-D3(BJ)": -0.06, "spread": "1.03 eV (163%)"}, "vibrations": "calculated", "log10_prefactor_per_second_at_250_C": 12.3, "notes_on_the_results": {"doubts": ["The total spin changes on its way, and that crossing wasn't calculated."]}}, "log10_rate_of_the_fastest_reaction_per_site_per_second": {"r²SCAN+rVV10": [-5.4, -4.5, -3.9], "rev-vdW-DF2": [-8.3, -6.9, -5.9], "optB88-vdW": [-5.0, -4.0, -3.4], "HSE06-D3(BJ)": [-5.9, -4.0, -3.4], "spread": [3.3, 2.9, 2.5]}, "other_reactions": [{"equation": "CoCp₂ → Co(C₅H₅)* + C₅H₅*", "doubts": ["Some of these results are doubtful; see the notes after them."], "r²SCAN+rVV10": {"top_eV": 0.63, "reaction_energy_eV": 0.13}, "notes_on_the_results": {"doubts": ["At 250 °C its product mostly falls back.", "The total spin changes on its way, and that crossing wasn't calculated.", "One of its bonds parts where no saddle was located, so its saddle is that of another stage."]}}]}}, "co_reactant_on_the_clean_surface": {"Cu(111)": {"cell": "0.88 nm², 64 atoms before the gas, 4×4 k-points and 510 eV", "whole_molecule": {"held_by": "no bond or hydrogen bond, going by distances", "shortest_distances_Å": {"its H to the face's Cu": 2.99}, "bader_charge_of_the_bound_molecule_e": -0.01, "binding_energy_eV": {"r²SCAN+rVV10": -0.04, "rev-vdW-DF2": -0.04, "optB88-vdW": -0.06, "spread": "0.02 eV"}, "vibrations": "calculated", "desorption": {"log10_prefactor_per_second_at_250_C": 11.4, "log10_rate_constant_per_second": {"r²SCAN+rVV10": [11.9, 11.8, 11.7], "rev-vdW-DF2": [12.0, 11.9, 11.8], "optB88-vdW": [11.8, 11.7, 11.6], "spread": [0.2, 0.2, 0.2]}}}, "fastest_reaction_by_r²SCAN+rVV10_at_250_C": {"equation": "H₂ → H* + H*", "doubts": ["Some of these results are doubtful; see the notes after them."], "sort": "scission of its H–H bond", "lengths_at_its_top_Å": {"H–H, parting": 0.91}, "bader_charge_of_the_gas's_atoms_at_its_end_e": -0.6, "barrier_eV": {"r²SCAN+rVV10": 0.37, "rev-vdW-DF2": 0.57, "optB88-vdW": 0.68, "spread": "0.31 eV (84%)"}, "top_eV": {"r²SCAN+rVV10": 0.33, "rev-vdW-DF2": 0.53, "optB88-vdW": 0.62, "spread": "0.29 eV (88%)"}, "reaction_energy_eV": {"r²SCAN+rVV10": -0.73, "rev-vdW-DF2": -0.38, "optB88-vdW": -0.28, "spread": "0.45 eV (62%)"}, "vibrations": "calculated", "log10_prefactor_per_second_at_250_C": 9.6, "notes_on_the_results": {"doubts": ["By r²SCAN+rVV10 at 250 °C its H could return within a second, so its rate holds only if that H is carried off.", "Its reaction energy is that of a lower form of the product, to which no way was calculated."]}}, "log10_rate_of_the_fastest_reaction_per_site_per_second": {"r²SCAN+rVV10": [0.7, 1.4, 1.8], "rev-vdW-DF2": [-1.7, -0.6, 0.2], "optB88-vdW": [-2.8, -1.5, -0.6], "spread": [3.5, 2.9, 2.4]}}}, "co_reactant_on_what_the_precursor_leaves_at_250_C": {"HfO₂": {"the_fragment": "It's the product of O–H* + CoCp₂ → O–Co(C₅H₅)* + CpH. The fragment is taken as given. By r²SCAN+rVV10 at 250 °C and 10 Pa it forms at 10^-4.5 s⁻¹ for each site. That first reaction has doubts of its own. An atom that is called the face's may be the fragment's.", "cell": "1.19 nm², 115 atoms before the gas, 1×1 k-points and 540 eV", "whole_molecule": {"held_by": "no bond or hydrogen bond, going by distances", "shortest_distances_Å": {"its H to the face's Hf": 3.37}, "bader_charge_of_the_bound_molecule_e": 0.0, "binding_energy_eV": {"r²SCAN+rVV10": -0.08, "rev-vdW-DF2": -0.07, "optB88-vdW": -0.09, "HSE06-D3(BJ)": -0.09, "ωB97M-V": -0.09, "spread": "0.02 eV"}, "vibrations": "calculated", "desorption": {"log10_prefactor_per_second_at_250_C": 12.8, "log10_rate_constant_per_second": {"r²SCAN+rVV10": ["at once", 12.9, 12.9], "rev-vdW-DF2": ["at once", "at once", 13.0], "optB88-vdW": [12.9, 12.9, 12.8], "HSE06-D3(BJ)": [12.8, 12.8, 12.8], "ωB97M-V": [12.9, 12.9, 12.9], "spread": [null, null, 0.2]}}}, "fastest_reaction_by_r²SCAN+rVV10_at_250_C": {"equation": "Co(C₅H₅)* + H₂ → CoH* + CpH", "doubts": ["Some of these results are doubtful; see the notes after them."], "sort": "transfer of its hydrogen to the fragment's C₅H₅", "lengths_at_its_top_Å": {"H–H, parting": 1.92, "H–C, forming": 1.54, "Co–H, forming": 1.46}, "barrier_eV": {"r²SCAN+rVV10": 1.29, "rev-vdW-DF2": 1.24, "optB88-vdW": 1.31, "HSE06-D3(BJ)": 1.68, "ωB97M-V": 1.79, "spread": "0.55 eV (43%)"}, "top_eV": {"r²SCAN+rVV10": 1.21, "rev-vdW-DF2": 1.18, "optB88-vdW": 1.22, "HSE06-D3(BJ)": 1.59, "ωB97M-V": 1.71, "spread": "0.53 eV (44%)"}, "reaction_energy_with_the_by_product_in_the_gas_eV": {"r²SCAN+rVV10": 1.98, "rev-vdW-DF2": 2.38, "optB88-vdW": 2.37, "HSE06-D3(BJ)": 1.46, "ωB97M-V": 1.51, "spread": "0.92 eV (46%)"}, "desorption_barrier_of_the_by_product_eV": {"r²SCAN+rVV10": 1.45, "rev-vdW-DF2": 1.8, "optB88-vdW": 1.82, "HSE06-D3(BJ)": 0.68, "ωB97M-V": 0.6, "spread": "1.22 eV (84%)"}, "vibrations": "calculated", "log10_prefactor_per_second_at_250_C": 10.5, "notes_on_the_results": {"doubts": ["The total spin changes on its way, and that crossing wasn't calculated."]}}, "log10_rate_of_the_fastest_reaction_per_site_per_second": {"r²SCAN+rVV10": [-12.0, -10.4, -7.4], "rev-vdW-DF2": [-11.8, -11.4, -10.6], "optB88-vdW": [-13.2, -12.5, -10.6], "HSE06-D3(BJ)": [-12.8, -12.1, -9.6], "ωB97M-V": [-13.1, -12.4, -10.5], "spread": [1.4, 2.1, 3.2]}, "other_reactions": [{"equation": "Co(C₅H₅)* + H₂ → CoH(C₅H₅)* + H*, with that H on an atom that held the fragment", "doubts": ["Some of these results are doubtful; see the notes after them."], "r²SCAN+rVV10": {"top_eV": 0.65, "reaction_energy_eV": 0.06}, "notes_on_the_results": {"doubts": ["At 250 °C its product mostly falls back.", "Its reaction energy is that of a lower form of the product, to which no way was calculated."]}}]}}, "comparison": {"about": "These are calculated steps on ideal slabs, and no forecast of whether or where a film grows, even where the methods agree. A rule that we built on such steps called 22 of 50 published cases of selective deposition rightly (44%), where always saying “no selectivity” gets 25. What follows comes from the same states as the rates above. The precursor's uptake is how often an empty site gains it for at least a second. Where the bound molecule stays that long, every collision is assumed to count, less any that a calculated saddle before that state turns back. Otherwise it's the collisions times the chance of its likeliest reaction that leaves its central atom there. It has a range where a product can fall back or carry that atom off, or where the whole molecule, if it ignored its neighbours, would fill most sites but leaves within a second, as the further step that uses that state up takes a second or no time. Where r²SCAN+rVV10 has a by-product leave within that second, its calculated exit is the further step, and gives no range.", "log10_of_the_precursor's_uptake_on_Cu(111)_over_that_on_HfO₂": {"r²SCAN+rVV10": [6.4, 5.0, 4.1], "rev-vdW-DF2": [7.8, 6.2, 5.1], "optB88-vdW": [4.1, 3.2, 2.6], "spread": [3.7, 3.0, 2.5]}, "at_250_C": "By r²SCAN+rVV10, on Cu(111) the precursor is taken up by reacting (CoCp₂ → C₁₀H₉Co* + H*, by C–H scission), at about 10^1 s⁻¹. On Cu(111) that holds only if the H that it loses doesn't return. On HfO₂ the precursor is taken up by reacting (O–H* + CoCp₂ → O–Co(C₅H₅)* + CpH), at about 10^-5 s⁻¹. Its calculated uptake is at least tenfold faster on Cu(111) by all 3 methods."}, "run_times": {"about": "Measured hours of all the calculations that this pair draws on, most of which other records share. A card is a GPU.", "programs": ["dft", "dft", "PET-MAD-S 1.6.0", "simple-dftd3 1.7"], "r²SCAN+rVV10": {"core_hours": 2261.82, "card_hours": 0.27}, "rev-vdW-DF2": {"core_hours": 55.46}, "optB88-vdW": {"core_hours": 55.16}, "HSE06-D3(BJ)": {"core_hours": 139.59, "card_hours": 0.01}, "ωB97M-V": {"core_hours": 153.12}, "searches, and other runs": {"core_hours": 267.59, "card_hours": 0.17}}}